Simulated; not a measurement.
{"formula": "BiSb9", "space_group": "Cm", "property": "Mössbauer parameters", "of": {"nucleus": "121Sb"}, "method": {"name": "r²SCAN+rVV10", "program": "dft", "known_error": "In our tests its isomer shifts missed 16 measured ones by 0.5 mm/s on average, and its quadrupole couplings missed 83 measured ones of various elements, three of them Sb's, by 10% in the median."}, "notes": ["The parameters are for atoms at rest. Velocities are for the γ ray of 37.13 keV. The coupling is eQVzz, for the ground level's tabulated quadrupole moment Q of −543 mb (Stone, IAEA, INDC(NDS)-0833, 2021). A site's number counts its element's sites in the structure's order.", "The isomer shift is against InSb, from the density at the nucleus by a straight line that is fitted to the measured shifts of 16 sites. In our tests that line put InSb itself at +0.47 mm/s, and not at zero. How well it ranks similar crystals hasn't been tested.", "Spin–orbit coupling is left out, which can move the gradients at and beside Bi and Sb. In our tests it moved some heavy elements' by next to nothing, and Bi's in Bi₂Se₃ by over half."], "values": {"sites": {"Sb1": {"isomer_shift_mm_per_s": -2.42, "quadrupole_coupling_mm_per_s": 3.55, "Vzz_1e21_V_per_m2": -8.09, "asymmetry": 0.56, "Vzz_axis": "at 76° to its shortest bond (to Sb)"}, "Sb2": {"isomer_shift_mm_per_s": -2.68, "quadrupole_coupling_mm_per_s": 2.8, "Vzz_1e21_V_per_m2": -6.39, "asymmetry": 0.04, "Vzz_axis": "at 58° to its shortest bond (to Sb)"}, "Sb3": {"isomer_shift_mm_per_s": -2.58, "quadrupole_coupling_mm_per_s": 2.68, "Vzz_1e21_V_per_m2": -6.12, "asymmetry": 0.18, "Vzz_axis": "at 58° to its shortest bond (to Sb)"}, "Sb4": {"isomer_shift_mm_per_s": -2.44, "quadrupole_coupling_mm_per_s": 2.85, "Vzz_1e21_V_per_m2": -6.51, "asymmetry": 0.51, "Vzz_axis": "at 62° to its shortest bond (to Sb)"}, "Sb5": {"isomer_shift_mm_per_s": -2.77, "quadrupole_coupling_mm_per_s": 2.65, "Vzz_1e21_V_per_m2": -6.05, "asymmetry": 0.12, "Vzz_axis": "at 62° to its shortest bond (to Sb)"}}, "mean_isomer_shift_mm_per_s": -2.6}, "structure": {"cell": {"a": 7.53, "b": 21.748, "c": 4.566, "beta": 123.28}, "sites": [["Bi", "2a", 0, 0, 0], ["Sb", "2a", 0.4757, 0, 0.4046], ["Sb", "4b", 0.0064, 0.3996, 0.0105], ["Sb", "4b", 0.4695, 0.1993, 0.4065], ["Sb", "4b", 0.4684, 0.3971, 0.407], ["Sb", "4b", 0.5056, 0.2987, 0.0113]], "relaxed_in": "r²SCAN+rVV10", "starting_structure": "a guess, made by putting other elements into another crystal's structure, and relaxing or resizing it with learned potentials"}, "ground_state": {"method": "r²SCAN+rVV10", "program": "dft", "energy_above_hull_meV_per_atom": 3, "magnetic_order": "none"}, "notes_on_the_results": {"notes": ["By Löwdin's projections, Sb1's valence shell holds 1.78 s and 3.23 p electrons, of which the p orbital along the axis of Vzz holds 1.14 electrons, and the two across it 1.05 each on average; Sb2's valence shell holds 1.79 s and 3.17 p electrons, of which the p orbital along the axis of Vzz holds 1.12 electrons, and the two across it 1.03 each on average; Sb4's valence shell holds 1.78 s and 3.23 p electrons, of which the p orbital along the axis of Vzz holds 1.14 electrons, and the two across it 1.05 each on average. These counts move charge from anions to cations, so they compare only between sites with like neighbours, and to about 0.03 electron. In our tests an imbalance of under 0.2 electron followed the gradient poorly. In a few test crystals an s electron was worth about −19 mm/s of shift, and a p electron +1."]}, "run_times": {"this_property": ["r²SCAN+rVV10 single point with electric field gradients, 2 runs (10 atoms): 49 s (640 k-points) and 71 s (1,320 k-points) on 16 vCPUs (AMD EPYC).", "r²SCAN+rVV10 single point (10 atoms, 297 k-points): 36 s on 16 vCPUs (AMD EPYC).", "Together these used 42 vCPU-minutes."]}}